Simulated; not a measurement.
{"series": "Grain boundaries in Ni (fcc): the misorientation of the (111) twin, on other planes through [1-10]", "what_changes": "the plane's inclination to (111)", "about": "These values are gathered from the members' own records, and the series may have further members that aren't given here. A pair of members is compared in the methods that have both. The methods disagree on it if two put it in opposite orders, each by more than any stated margin, and it's otherwise too close to tell if one is within that margin. Signs are counted likewise. A percentage is null where the mean size is within the margin. Agreement between methods doesn't show that they're right.", "quantities": [{"quantity": "the boundary's energy, in J/m²", "methods_and_checks": ["DFT at 0 K in the DFT code, on the lowest form that a search with potentials found, but for any that was set aside. The parted faces keep the boundary's repeat, with no larger reconstruction, and may keep part of the boundary. This sort missed its lab check, of clean boundaries in metals. The median of three of our higher-energy boundaries stood for a polycrystal. The energies were measured hot, and ours are at 0 K. Works of separation are unchecked."], "members": [{"member": "0.0°, Σ3 (111)[1-10] symmetric tilt boundary"}, {"member": "29.5°, Σ3 (771)/(113)[1-10] asymmetric tilt boundary"}, {"member": "35.3°, Σ3 (110)/(114)[1-10] asymmetric tilt boundary"}, {"member": "43.3°, Σ3 (55-1)/(117)[1-10] asymmetric tilt boundary"}, {"member": "54.7°, Σ3 (22-1)/(001)[1-10] asymmetric tilt boundary"}, {"member": "70.5°, Σ3 (11-1)/(-1-15)[1-10] asymmetric tilt boundary"}, {"member": "80.0°, Σ3 (55-7)/(-1-13)[1-10] asymmetric tilt boundary"}, {"member": "90.0°, Σ3 (112)[1-10] symmetric tilt boundary"}]}, {"quantity": "the work of separation, in J/m²", "methods_and_checks": ["DFT at 0 K in the DFT code, on the lowest form that a search with potentials found, but for any that was set aside. The parted faces keep the boundary's repeat, with no larger reconstruction, and may keep part of the boundary. This sort missed its lab check, of clean boundaries in metals. The median of three of our higher-energy boundaries stood for a polycrystal. The energies were measured hot, and ours are at 0 K. Works of separation are unchecked."], "members": [{"member": "0.0°, Σ3 (111)[1-10] symmetric tilt boundary"}, {"member": "29.5°, Σ3 (771)/(113)[1-10] asymmetric tilt boundary"}, {"member": "35.3°, Σ3 (110)/(114)[1-10] asymmetric tilt boundary"}, {"member": "43.3°, Σ3 (55-1)/(117)[1-10] asymmetric tilt boundary"}, {"member": "54.7°, Σ3 (22-1)/(001)[1-10] asymmetric tilt boundary"}, {"member": "70.5°, Σ3 (11-1)/(-1-15)[1-10] asymmetric tilt boundary"}, {"member": "80.0°, Σ3 (55-7)/(-1-13)[1-10] asymmetric tilt boundary"}, {"member": "90.0°, Σ3 (112)[1-10] symmetric tilt boundary"}]}, {"quantity": "the excess volume, in Å³/Å²", "methods_and_checks": ["DFT at 0 K in the DFT code, on the lowest form that a search with potentials found, but for any that was set aside. The parted faces keep the boundary's repeat, with no larger reconstruction, and may keep part of the boundary. This sort missed its lab check, of clean boundaries in metals. The median of three of our higher-energy boundaries stood for a polycrystal. The energies were measured hot, and ours are at 0 K. Works of separation are unchecked."], "members": [{"member": "0.0°, Σ3 (111)[1-10] symmetric tilt boundary"}, {"member": "29.5°, Σ3 (771)/(113)[1-10] asymmetric tilt boundary"}, {"member": "35.3°, Σ3 (110)/(114)[1-10] asymmetric tilt boundary"}, {"member": "43.3°, Σ3 (55-1)/(117)[1-10] asymmetric tilt boundary"}, {"member": "54.7°, Σ3 (22-1)/(001)[1-10] asymmetric tilt boundary"}, {"member": "70.5°, Σ3 (11-1)/(-1-15)[1-10] asymmetric tilt boundary"}, {"member": "80.0°, Σ3 (55-7)/(-1-13)[1-10] asymmetric tilt boundary"}, {"member": "90.0°, Σ3 (112)[1-10] symmetric tilt boundary"}]}]}